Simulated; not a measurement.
{"formula": "Si2C3H6Cl4", "space_group": "P-1", "property": "band gap", "method": {"name": "HSE06, without phonons or spin–orbit coupling, but for the values that name the coupling", "program": "dft", "known_error": "In our tests on crystals of molecules or rare-gas atoms, HSE06's gap was 2 to 4.6 eV narrower than our G₀W₀'s and 3.8 narrower than one measured band gap, though 0.3 above one edge of absorption."}, "notes": ["HSE06's band edges were sought on its k-mesh, at points where the ground state's bands lie at or near their edges, and where its own levels pointed to a narrower gap. So a place that symmetry doesn't fix is usually taken from those bands, and is only rough.", "Coordinates of k are in the reciprocal axes of the conventional cell."], "structure": {"cell": {"a": 6.633, "b": 8.795, "c": 9.048, "alpha": 82.83, "beta": 67.77, "gamma": 70.48}, "sites": [["Si", "2i", 0.0865, 0.4718, 0.1546], ["Si", "2i", 0.1819, 0.154, 0.7578], ["C", "2i", -0.0104, 0.1115, 0.6773], ["C", "2i", 0.0504, 0.321, 0.9073], ["C", "2i", 0.2212, 0.3282, 0.984], ["H", "2i", 0.062, 0.7915, 0.4014], ["H", "2i", 0.0944, 0.7112, 0.0003], ["H", "2i", 0.1643, 0.9012, 0.2262], ["H", "2i", 0.0781, -0.0009, 0.6093], ["H", "2i", 0.2943, 0.2091, 0.0288], ["H", "2i", 0.3655, 0.3616, 0.8947], ["Cl", "2i", 0.1558, 0.6147, 0.6724], ["Cl", "2i", 0.3279, 0.4713, 0.2442], ["Cl", "2i", 0.3219, 0.9474, 0.8695], ["Cl", "2i", 0.4551, 0.2, 0.576]], "relaxed_in": "r²SCAN+rVV10", "starting_structure": "a measured one from the Crystallography Open Database"}, "values": {"band_gap_eV": 6.58, "gap_type": "indirect", "valence_top_at": "zone-boundary point k = (0, 0, 0.5)", "conduction_bottom_at": "near k = (0.13, 0, 0.19)", "least_direct_gap_eV": 6.64, "least_direct_gap_at": "near k = (0.11, 0.05, 0.23)", "band_gap_with_spin_orbit_eV": 6.58}, "ground_state": {"method": "r²SCAN+rVV10", "program": "dft", "energy_above_hull_meV_per_atom": 28, "band_gap_eV": 5.75, "magnetic_order": "none"}, "notes_on_the_results": {"notes": ["Spin–orbit coupling doesn't change the gap in r²SCAN on this structure, and so is taken not to change HSE06's."]}, "run_times": {"this_property": ["HSE06 single point with band energies (30 atoms, 12 k-points, bands at 10 k-points): 22 s on 16 vCPUs (AMD EPYC).", "r²SCAN single point, 2 runs (30 atoms): 6 s (24 k-points) and 12 s (96 k-points) on 16 vCPUs (AMD EPYC).", "r²SCAN single point with band energies, 3 runs (30 atoms, 24 k-points): from 10 s (bands at 60 k-points) to 15 s (bands at 91 k-points) on 16 vCPUs (AMD EPYC), summing to 39 s.", "r²SCAN+SOC single point with band energies (30 atoms, 24 k-points, with a search for the band edges over many further k-points): 21 s on 16 vCPUs (AMD EPYC).", "Together these used 27 vCPU-minutes.", "Of these, the runs added for a study of the band edges with spin–orbit coupling (methods run: r²SCAN, r²SCAN+SOC) used 21 vCPU-minutes.", "A calculation may also rest on runs that weren't added for it."]}}